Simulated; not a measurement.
{"formula": "K2Er2NpSe6", "space_group": "C2/m", "property": "refractive index and optical absorption", "method": {"name": "r²SCAN+rVV10 by independent particles, moved to HSE06's gap, without excitons, local fields, phonons or spin–orbit coupling", "program": "Our DFT code (and our DFT code for the ground state's spin–orbit coupling)", "known_error": "We have no test on magnets or with 4f electrons held in the core, and in our tests on 54 other crystals with direct gaps over 1.2 eV, it missed the refractive index measured below the gap by 3% on average."}, "notes": ["Spin–orbit coupling, which is left out, splits a partly filled f shell, and may change the gap and this spectrum markedly.", "The onsets share the error of HSE06's gap. We have no test on such magnets, and in our tests on four magnetic dioxides of actinides HSE06 missed the measured gap by 0.3 eV on average.", "The remaining notes are on the crystal's structure and ground state.", "Er is calculated as trivalent, with its 4f electrons held in the core, so their moment and levels are left out. Its PAW file is pslibrary's, regenerated with an added f projector that was set by agreement with VASP.", "A partly filled 5f shell has several states in r²SCAN, and a calculation can end in one that is up to 0.1 eV per atom above the lowest, with another gap and another ranking of the magnetic orders.", "The ground state's moments on neptunium are the spins alone, without the orbital moments that spin–orbit coupling brings. The real moments on neptunium, and their order, may be quite different, or they may vanish.", "r²SCAN puts the filled 5f levels of neptunium too high and the empty ones too low, so the real gap may be much wider than r²SCAN's.", "With spin–orbit coupling a gap in r²SCAN+rVV10 is usually too narrow, so it needn't be nearer the real one than the gap without.", "r²SCAN+rVV10 can choose the wrong magnetic order, or give one to a crystal that really has none."], "values": {"refractive_index_at_long_wavelengths": 2.25, "electronic_permittivity": 5.07, "refractive_index_at_589_nm": 2.4, "refractive_index_at_589_nm_by_polarisation": {"perpendicular to the ab plane": 2.21, "at 12° from a": 2.49, "at 12° from b": 2.49}, "birefringence_at_long_wavelengths": 0.2, "birefringence_at_589_nm": 0.28, "abbe_number": null, "onset_of_direct_absorption_at_1_per_μm_eV": 2.73, "onset_above_band_gap_eV": 0.32, "onset_of_direct_absorption_at_10_per_μm_eV": 3.13, "direct_absorption_at_589_nm_per_μm": 0, "efficiency_of_an_ideal_solar_cell_0.5_μm_thick_by_direct_absorption_percent": 7.7}, "structure": {"cell": {"a": 7.103, "b": 12.312, "c": 8.036, "beta": 107.26}, "sites": [["K", "4g", 0, 0.1676, 0], ["Er", "4h", 0, 0.3334, 0.5], ["Np", "2c", 0, 0, 0.5], ["Se", "4i", 0.2647, 0, 0.2972], ["Se", "8j", 0.2344, 0.1662, 0.703]], "relaxed_in": "r²SCAN+rVV10", "starting_structure": "a calculated one from the Alexandria database"}, "ground_state": {"method": "r²SCAN+rVV10", "program": "Our DFT code, and our DFT code for spin–orbit coupling", "energy_above_hull_meV_per_atom": 20, "magnetic_order_without_4f_moments": "antiferromagnetic"}, "notes_on_the_results": {"notes": ["Every transition is moved up by 1.08 eV, which makes the least direct gap 2.54 eV, as in HSE06. The band gap in HSE06 is 2.42 eV, and without phonons nothing is absorbed between the two.", "The transition across r²SCAN+rVV10's least direct gap is forbidden or nearly so: its Kane energy 2|p|²/m is under 0.01 eV. The first transition at that point whose mean Kane energy is 1 eV or more lies 1.78 eV higher.", "Some polarisation reaches 1 per μm at 2.62 eV, and at 2.95 eV all of them do, a spread of 0.34 eV. The first polarisation lies at 29° from a and the last at 28° from c, 85° apart. In between, the strongest absorption falls back to 1.9 per μm, at 2.90 eV.", "Up to 10 eV, the mean ε₂, smoothed by 0.1 eV, has peaks of 5.9 at 5.0 eV and 7.3 at 7.8 eV.", "The mean index rises by 0.1569 from 656 to 486 nm, for an Abbe number of 8.9, which doesn't count, since the crystal absorbs at or near those wavelengths.", "The mean indices, the absorption, its onsets and the efficiency are from n and k averaged over the three principal polarisations, whose permittivities are the eigenvalues of the complex tensor. The electronic permittivity is the mean of those eigenvalues in the static limit, and so needn't be the mean index squared.", "Sunlight (AM1.5G) offers 7.3 mA/cm² above the band gap of 2.42 eV, of which a film 500 nm thick on a mirror, with no reflection at its front, absorbs 4.0 by direct transitions. With only the radiative loss of a perfect absorber with that gap, a film's efficiency would be 7.7%.", "In a magnet one shift for all transitions is crude, and those within an ion's own shell, which colour many such crystals, are missing. With Np, spin–orbit coupling could lower the edge by anything from almost nothing to about 1.2 eV, and no value from this spectrum is corrected for that. If p, d or f levels of Np form a band edge, spin–orbit coupling mixes them, which can brighten a weak or forbidden transition, though not one that parity forbids, and can shrink the spread between polarisations. The 4f electrons of Er are held in the core, so every transition from or to them is missing, and the real crystal can absorb light below these onsets. r²SCAN+rVV10 misplaces the f levels of Np, so the transitions from or to them are unreliable.", "The remaining notes are on the crystal's structure and ground state.", "The spins lie 7.1 Å or more apart and hardly couple, so they would be paramagnetic at all but the lowest temperatures.", "The earlier builds can't add it with PAW files that hold 4f electrons in the core. The runs started from the ground state's moments, but not from its filling of the f orbitals, and may have ended in another. The two runs' gaps are 1.36 eV with the coupling and 1.53 eV without it, and the gap that is given adds that change to the ground state's own. The run with the coupling was started afresh, and also from the state without it. The starts ended within 0.1 meV per atom of each other, and the first is given."]}, "run_times": {"this_property": ["Our DFT code, HSE06 single point with band energies, 2 runs (22 atoms, 18 k-points, bands at 7 k-points, spin-polarised): 28 to 30 min each on 32 vCPUs (Intel Xeon).", "Our DFT code, PBEsol+U single point, 2 runs (22 atoms, 4 k-points, spin-polarised): 24 s to 1.8 min each on 4 vCPUs (Intel Xeon).", "Our DFT code, PBEsol+U search for the lowest filling of the orbitals (22 atoms, 4 k-points, spin-polarised, light settings): 3.6 min on 4 vCPUs (Intel Xeon).", "Our DFT code, r²SCAN+rVV10 single point with independent-particle optics, 2 runs (22 atoms, 72 k-points, spin-polarised): 9.8 min (1 k-point for the optics, 79 empty bands) and 1.8 h (161 empty bands, k·p interpolation between the k-points) on 16 vCPUs (Intel Xeon).", "Together these used 63 vCPU-hours."]}}